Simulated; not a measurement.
{"formula": "KHoP4O12", "space_group": "C2/c", "property": "elastic stiffness", "method": {"name": "r²SCAN, from the stresses under strains of about 1% with the atoms relaxed, at 0 K", "program": "our DFT code", "known_error": "In our tests of r²SCAN on semiconductors and insulators without moments, the bulk modulus was typically 6% from the measured one (167 crystals), and the shear modulus 4%, mostly too high (57)."}, "notes": ["The constants are the independent ones, in Voigt's notation, with x along a and y in the plane of a and b.", "The first three moduli are a polycrystal's, as Hill's means of Reuss's and Voigt's bounds, and they give the sound speeds and the Debye temperature. The hydrostatic bulk modulus is a single crystal's, in the limit of zero pressure. The minimum conductivity is Cahill's estimate of what vibrations alone would carry in the same solid fully disordered, at high temperature, and isn't the crystal's.", "An elastically stable crystal can still have unstable vibrations.", "With 4f held in the core, any softening from those electrons' order or their response to a strain is left out. In our tests on 19 such crystals of trivalent lanthanides, eight of them elements, the bulk modulus was typically 4% from the measured one.", "The remaining notes are on the crystal's structure and ground state.", "Ho is calculated as trivalent, with its 4f electrons held in the core, so their moment and levels are left out. Its PAW file is pslibrary's, regenerated with an added f projector that was set by agreement with VASP.", "The gap in r²SCAN is usually too narrow, but the 4f levels that are left out, above all Pr's and Tb's, can really lie inside a wide gap, and make the real one narrower still."], "structure": {"cell": {"a": 7.796, "b": 12.299, "c": 10.398, "beta": 111.1}, "sites": [["K", "4e", 0, 0.1837, 0.25], ["Ho", "4e", 0, 0.8809, 0.25], ["P", "8f", 0.0427, 0.3282, 0.9972], ["P", "8f", 0.2198, 0.4766, 0.4395], ["O", "8f", 0.0561, 0.2414, 0.6018], ["O", "8f", 0.0676, 0.429, 0.91], ["O", "8f", 0.0995, 0.3702, 0.4334], ["O", "8f", 0.1444, 0.01, 0.4176], ["O", "8f", 0.2135, 0.3003, 0.1149], ["O", "8f", 0.2195, 0.0289, 0.6796]], "relaxed_in": "r²SCAN", "starting_structure": "a calculated one from the Materials Project"}, "values": {"bulk_modulus_GPa": 39.7, "shear_modulus_GPa": 33.7, "young_modulus_GPa": 78.9, "poisson_ratio": 0.17, "elastically_stable": true, "elastic_constants_GPa": {"C11": 100, "C12": 2.6, "C13": 15.8, "C22": 68.1, "C23": 26.6, "C33": 113, "C44": 35.2, "C55": 33.3, "C66": 28.5, "C15": -2.2, "C25": 4.7, "C35": -2.1, "C46": 8.3}, "density_g_per_cm3": 3.71, "hydrostatic_bulk_modulus_GPa": 38.2, "bulk_modulus_bounds_GPa": [38.2, 41.2], "shear_modulus_bounds_GPa": [32.4, 35.1], "universal_anisotropy_index": 0.5, "bulk_over_shear_modulus": 1.18, "young_moduli_along_x_y_z_GPa": [97.8, 61.0, 99.7], "linear_compressibilities_along_x_y_z_per_TPa": [8.91, 12.6, 4.63], "longitudinal_sound_speed_km_per_s": 4.78, "transverse_sound_speed_km_per_s": 3.01, "mean_sound_speed_km_per_s": 3.32, "debye_temperature_K": 421, "minimum_lattice_thermal_conductivity_W_per_m_K": 1.1}, "ground_state": {"method": "r²SCAN", "program": "our DFT code", "energy_above_hull_meV_per_atom": 0, "magnetic_order_without_4f_moments": "none"}, "run_times": {"this_property": ["Our DFT code, r²SCAN relaxation in a fixed cell for the elastic constants, 9 runs (36 atoms, 45 k-points): from 25 s to 50 s (both of those: 7 steps) on 16 vCPUs, summing to 5.5 min."]}}